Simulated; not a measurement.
{"formula": "La5ZnAl4", "space_group": "P4/mmm", "property": "orbital make-up of the electronic states", "method": {"name": "r²SCAN, with Löwdin's projections of the states", "program": "our DFT code", "known_error": "In our tests on 61 crystals, our DFT code and VASP agreed within 0.05 eV on a centre and 1 point on a share nine times in ten, but another choice of orbitals often changes a share by 10 to 60% of itself, and typically moves a centre by 0.1 eV, or by 0.3 for an early metal's d and 0.7 for a metal's p."}, "notes": ["Our DFT code projects the states on free atoms' orbitals, made orthogonal by Löwdin's method, and our own script averages over energy, so counts and shares are approximate.", "A shell's centre is the mean energy of the middle 80% of its filled states, over all its element's atoms, and its marks are the means around their 10% and 90% points. Its count includes its share of the bonds, so a formally empty shell has one too.", "In our tests against measurement (in arXiv:1505.05245 and arXiv:2007.11150), r²SCAN put the d states of Zn and Cd 1.6 to 3.2 eV too high.", "Energies are from the Fermi level, and states are counted down to −12 eV, or −17 for La 5d, Zn 3d and Al 3p. A shell may have gaps between its marks, so its centre is a mean and needn't be a level. Weight in a distant band can pull a mark far out, and the centre too.", "Densities of states are of both spins, and are converged to about 5%, except beside narrow peaks and in dips. Those at the Fermi level are averaged over about 0.1 eV, so beside a steep edge they take in its tail.", "The rest of the states lies in shells that aren't named, such as most elements' outer s, or in no orbital, as between the atoms. Most metals' empty p shells aren't projected on, so their neighbours' counts and shares take in part of that weight.", "The d shell of La is wide enough to take in part of the neighbours' states, so its weight in the filled states and at the Fermi level can be too high.", "The f shell of La is empty in the free atom, so its count is mixed in from other states, and its weight in the filled states and at the Fermi level depends much on the projection."], "values": {"filled_shells": {"La 5d": {"electrons_per_atom": 2.4, "centre_eV": -1.75, "lower_mark_eV": -4.7, "upper_mark_eV": -0.3}, "La 4f": {"electrons_per_atom": 0.2, "centre_eV": -0.9, "lower_mark_eV": -3.1, "upper_mark_eV": -0.1}, "Zn 3d": {"electrons_per_atom": 9.9, "centre_eV": -7.12, "lower_mark_eV": -7.2, "upper_mark_eV": -7.1}, "Al 3p": {"electrons_per_atom": 1.9, "centre_eV": -1.4, "lower_mark_eV": -3.4, "upper_mark_eV": -0.3}}, "states_at_the_fermi_level_per_eV_per_atom": 0.62, "mean_states_per_eV_per_atom_in_ranges_from_the_fermi_level": {"−1.5 to 0 eV": 0.82, "−0.3 to 0 eV": 0.78, "0 to 0.3 eV": 0.43, "0 to 1.5 eV": 1.02}, "shares_at_the_fermi_level_percent": {"La 5d": 58, "Al 3p": 22, "La 4f": 8, "the rest": 12}, "states_at_the_fermi_level_per_eV_per_atom_of_its_element": {"La 5d": 0.71, "La 4f": 0.093, "Zn 3d": 0.018, "Al 3p": 0.34}}, "structure": {"cell": {"a": 3.78, "c": 19.258}, "sites": [["La", "1a", 0, 0, 0], ["La", "2g", 0, 0, 0.2009], ["La", "2g", 0, 0, 0.4024], ["Zn", "1d", 0.5, 0.5, 0.5], ["Al", "2h", 0.5, 0.5, 0.1001], ["Al", "2h", 0.5, 0.5, 0.3029]], "relaxed_in": "r²SCAN", "starting_structure": "a calculated one from the Alexandria database"}, "ground_state": {"method": "r²SCAN", "program": "our DFT code", "energy_above_hull_meV_per_atom": 71, "magnetic_order": "none"}, "notes_on_the_results": {"notes": ["Within 1.5 eV of the Fermi level the density of states, per eV and atom and averaged over about 0.1 eV, is highest (1.98) at +1.00 eV. Within 1.5 eV of the Fermi level it is lowest (0.25) at +0.40 eV."]}, "run_times": {"this_property": ["Our DFT code, r²SCAN single point with density of states (10 atoms, 243 k-points, 1,156-point k-mesh for the density of states): 22 s on 16 vCPUs (AMD EPYC)."]}}